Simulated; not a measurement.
{"formula": "Sb2O3", "space_group": "Pccn", "property": "point defect", "of": {"defect": "S on O's site", "site": ["O", "8e", 0.152, 0.0592, 0.8567]}, "method": {"name": "r²SCAN supercell at one k-point, searched from several starting structures in PBEsol, corrected for its size, and set against HSE06's band edges", "program": "VASP 6.6.1, with our DFT code for the band edges and the permittivity, and pydefect 0.10.1 for the correction", "known_error": "This sort of defect wasn't checked systematically, but donors' levels deeper than 0.1 eV were 0.4 eV from measured ones on average, and anion vacancies' 0.6 eV, and localised holes were up to 0.8 eV too deep; formation energies were 0.5 eV off for Schottky and Frenkel pairs, nearly all in halides, and a like calculation of neutral oxygen vacancies was 0.8 eV off."}, "notes": ["Charges from +2 to −2 were calculated, in a supercell of 80 atoms whose images lie 10.9 Å apart. There, at one mean-value k-point, away from Γ, VASP relaxed 19 defect structures with PBEsol, and then, with r²SCAN, the best at each charge that the defect held. A relaxation stops, often at its first step in the second functional, once it is predicted to gain under 4 meV more in the first or 8 meV in the second, and that gain is counted. One that runs out of steps may have up to 50 meV left. The size correction (after Kumagai and Oba) uses a static permittivity taken as 13 to over 200 by axis. In our DFT code's perturbation theory with r²SCAN a polar vibration is too near zero in frequency to fix the permittivity, and that vibration is taken as real and very soft. Of two sites it is on the one that is lowest at a charge of 0, by 0.73 eV in PBEsol. Its other charges were started only there, and on another site its levels may differ.", "The remaining notes are on the crystal's structure and ground state.", "The gap in r²SCAN is typically 20 to 30% too narrow, by our tests."], "caution": "Some of these results are doubtful; see the notes after them.", "structure": {"cell": {"a": 5.029, "b": 12.519, "c": 5.438}, "sites": [["Sb", "8e", 0.0465, 0.1274, 0.1786], ["O", "4c", 0.25, 0.25, 0.5247], ["O", "8e", 0.152, 0.0592, 0.8567]], "relaxed_in": "r²SCAN", "starting_structure": "a measured one from the Crystallography Open Database"}, "values": {"host_band_gap_eV": 3.19, "stable_charges": [2, 1, 0], "further_charges_may_be_stable": true, "transition_levels": [{"charges": "+2/+1", "above_valence_band_eV": 0.57, "below_conduction_band_eV": 2.62}, {"charges": "+1/0", "above_valence_band_eV": 0.59, "below_conduction_band_eV": 2.6, "kind": "hole localised at the defect"}], "formation_energy_with_fermi_level_at_valence_band_top_eV": {"+2": -0.49, "+1": 0.08, "0": 0.67}, "formation_energy_with_fermi_level_in_mid_gap_eV": 0.67, "growth_for_these_energies": {"favours_the_defect": "most", "chemical_potentials_from_elements_at_0_K_eV": {"S": -0.16, "O": -1.98}, "in_equilibrium_with": ["solid Sb₂OS₂ from the Materials Project"]}, "unpaired_electrons": {"+2": 0, "+1": 1, "0": 0}}, "ground_state": {"method": "r²SCAN", "program": "our DFT code", "energy_above_hull_meV_per_atom": 0, "magnetic_order": "none"}, "notes_on_the_results": {"notes": ["Aligned by the mean electrostatic potential, HSE06's valence-band top lies 0.38 eV below r²SCAN's, and its conduction-band bottom 0.20 eV above r²SCAN's, whose gap is 2.61 eV with the supercell's settings. These values leave out spin–orbit coupling, which hardly changes the ground state's gap. Unless it is said below, a deep level stays put while those edges move, so its depth changes by that edge's shift.", "At the level (+1/0) the hole is localised on and around one Sb (one with 4 O and 1 S neighbours). Its energy is taken from the orbital that it empties, in the distorted cell with that orbital filled, since r²SCAN would spread it out, and moves with the valence-band top from r²SCAN to HSE06. In our tests holes that spread this far over their neighbours came out 0.2 to 0.3 eV too deep in a cell of the usual size.", "At a charge of 0, it has 3 Sb at 2.41 to 2.81 Å and 2 O at 2.92 Å, where O had 3 Sb at 1.99 to 2.55 Å and 2 O at 2.60 to 2.64 Å, and lies 0.4 Å off the site. At a charge of +2, it has 1 O at 1.70 Å, where O had 2 Sb at 1.99 to 2.02 Å (of which 2 Sb are now 2.43 to 2.80 Å away), and lies 0.6 Å off the site, and one O atom has moved 0.9 Å towards the defect's site. At a charge of −2, it has 3 Sb at 2.38 to 2.80 Å, where O had 3 Sb at 1.99 to 2.55 Å, and lies 0.5 Å off the site, and one Sb atom has moved 0.9 Å away from the defect's site. At a charge of +1 the defect has the localised hole. 27% of its orbital is on one Sb, with 26% on one S and 20% in all on two O nearby. The Sb's 4 bonds to O, of 2.01 to 2.55 Å, shorten by between 0.02 and 0.22 Å, and its bond to S, of 2.81 Å, shortens by 0.09 Å.", "The following capture's numbers are only for information, and aren't settled, since the energy of one of its two charges isn't. At a charge of −2 the defect can capture a hole from the valence-band top, which frees 2.56 eV. The atoms then move, by 6.2 amu^½ Å in mass-weighted distance, and give 0.83 eV to phonons, so the emission peaks at 1.73 eV. Of that relaxation, 0.27 eV is the correction for the cell's size, mostly for the ions' polarisation beyond it. The motion and its forces are only those within the cell. By the forces that set off that motion, the phonons' mean energy is 38 meV, and so the Huang–Rhys factor is 22. That makes the band 0.42 eV wide at half its height in the cold, and 0.53 eV at 300 K. The two states' parabolas cross 0.91 eV up, which is the classical barrier to capture without light. Any error in HSE06's gap passes into these energies. This capture is at the level (−1/−2), 2.56 eV above the valence-band top and 0.63 eV below the conduction-band bottom. That isn't among the levels above, since the state at a charge of −1 misses being stable by 0.15 eV where it comes nearest. In that state, with one unpaired electron and 33% of the atoms' spin on one Sb, it has 3 Sb at 2.43 to 2.78 Å and 3 O at 2.93 Å, where O had 3 Sb at 1.99 to 2.55 Å and 3 O at 2.60 to 2.89 Å, and lies 0.4 Å off the site.", "At a charge of −2, but for the move of the conduction-band bottom to HSE06's, electrons are bound hardly more deeply than in the perfect crystal, if at all, and may lie on the host. So that charge isn't counted. Whether a charge more negative than 0 is stable isn't known, since that turns on an energy that this method can't give.", "These numbers aren't settled, and are only for information. With the Fermi level at the valence-band top, the formation energy came out at 3.53 eV at a charge of −1 and 6.09 eV at −2. Counted from the valence-band top, the runs put the level (0/−2) at 2.71 eV.", "O₂ is taken as no richer than at 1000 K and 1 bar, and all else is at 0 K. With the Fermi level less than 0.25 eV above the valence-band top its energy is below zero, so it would form until it had pushed the Fermi level back.", "The charge +1 is stable by only 0.01 eV, which is within this method's error, so it may not be stable at all. An electron that might trap itself beside it wasn't sought. Only the nearest neighbours are listed, so longer bonds may be left out. HSE06 often makes so wide a gap too narrow, by a few tenths of an eV or, in the widest, by over 2 eV, so levels may lie further from one edge or both than is given, and one just inside the true gap may be missed. The edges' error also passes into the formation energies of charged states, and of those with a shallow or localised carrier.", "Another form of this crystal is 2 meV per atom lower, so this one may be unstable to a distortion that this supercell can't hold.", "The remaining notes are on the crystal's structure and ground state.", "The crystal's relaxation moved far from the starting structure."]}, "run_times": {"this_property": ["Our DFT code, r²SCAN single point, 2 runs (20 atoms): 8 s (36 k-points) and 15 s (120 k-points) on 4 vCPUs (AMD EPYC).", "Our DFT code, HSE06 single point (20 atoms, 36 k-points): 53 s on 16 vCPUs (AMD EPYC).", "Our DFT code, r²SCAN single point with band energies (20 atoms, 64 k-points, bands at 4 k-points): 12 s on 4 vCPUs (AMD EPYC).", "Our DFT code, r²SCAN DFPT Γ-point phonons, permittivity and Born charges with their ground state (20 atoms, 48 k-points, further k-points of its own for the field's response): 69 s on 16 vCPUs (AMD EPYC).", "Our DFT code, r²SCAN DFPT Γ-point phonons with their ground state (20 atoms, 160 k-points): 1.7 min on 16 vCPUs (AMD EPYC).", "pydefect, finite-size charge corrections, 25 runs: 3 to 11 s each on 4 vCPUs (AMD EPYC), summing to 2.2 min.", "Its runs, timed or not, include those on the perfect crystal, and any on an element, but not those behind its hull of competing phases."]}}